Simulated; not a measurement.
{"fragment": "MoOBr2", "formula": "MoOBr2", "face": "Mo(111)", "about": "Part of a network of reactions for the thermal atomic layer deposition of Mo on itself. The slab was cut from the crystal at rev-vdW-DF2's lattice (a = 3.149 Å), and is 9.7 Å thick, with its lowest 50% of atoms held. In rev-vdW-DF2 its surface energy is 8% above that of the lowest face that was tried, (110). In rev-vdW-DF2's tests of this slab with Cl, CO and an adatom, a finer k-mesh than the energies' moved an energy of adsorption by up to 0.03 eV (1.5%), a wider cell (where the site was the same) by 0.010 eV (0.6%), and more held layers by 0.06 eV (3.7%), where the percentages are of those energies' mean size.", "method": "Plane-wave PAW DFT. rev-vdW-DF2 made the structures and vibrations, from starts that learned potentials proposed, and r²SCAN+rVV10, optB88-vdW and RPBE are single points on those structures. optB88-vdW is close kin to rev-vdW-DF2, so their agreement shows little, and RPBE has no dispersion, so it binds large fragments too weakly. A star marks what is adsorbed. Each fragment is alone in its cell on a clean face, where a film that grows is crowded and rough. Energies are electronic, with no zero-point energy unless they say so. The slab is Mo84, with its lowest 42 atoms held, in a cell of 1.20 nm² by 25 Å, with a dipole correction. Its k-mesh is 2×2 shifted for structures and 3×3 shifted for energies, which are extrapolated from a Gaussian smearing of 0.2 eV. Each energy had a search for lower electronic states. rev-vdW-DF2's also tested for a magnet, and the other methods have spin only where it found one. Free molecules and solids were relaxed in rev-vdW-DF2 too, in cells and meshes of their own, and each method has one cutoff for them and the slab. Atoms count as bonded within 1.22 times the sum of their covalent radii plus 0.1 Å, and hollows of different stacking aren't told apart. Wavenumbers are with the slab held still, so by the reduced mass the stretch of a bond to one of its atoms is too low, by up to about half where that atom is much the lighter.", "search": "The learned potential PET-MAD relaxed 112 starts, which were made by docking it at random sites. It then tried 64 changes to the lowest. Another learned potential relaxed 144 more starts. DFT relaxed 5 of the proposed structures.", "known_errors": ["Against 9 binding energies of H, O and small molecules on Ru, Rh and Ir, derived from measurements, the mean absolute error was 0.33 eV (29% of the mean size) in rev-vdW-DF2, 0.49 (43%) in r²SCAN+rVV10, 0.33 (29%) in optB88-vdW and 0.29 (25%) in RPBE. In rev-vdW-DF2, all of them were too strong. RPBE's error is mostly that of NH₃ and two alkanes, which it binds too weakly or not at all. In rev-vdW-DF2, 7 differences between them of over 0.2 eV (0.61 on average) were 25% off, and 100% had the right sign. So rev-vdW-DF2 missed our pass mark (0.2 eV and 25%, with differences under 50% off and 85% right in sign). Trends between faces are barely tested. No measured case had a halogen, a precursor or a large ligand, or was on Mo or a compound.", "In all 26 whole reactions that were checked against tabulated enthalpies (of metal halides, carbonyls and RuO₄), all four methods put the way from the gaseous precursor to the film too far uphill, by a mean 1.6 to 1.9 eV a molecule (47% to 57% of the mean size). Their spread doesn't show this error, and how it's shared among the steps is unknown.", "A random 75 early fragments were searched again, about three times as hard and from another seed. In rev-vdW-DF2 that found a state over 0.1 eV lower (3% of a mean formation energy) in 6 of them, by at most 0.8 eV. The larger ones among them had had about 50 to 65 starts on PET-MAD, where later ones have 112."], "first_starts_that_became_something_else_on_PET-MAD": {"MoOBr* + Br*": 62, "MoO* + 2 Br*": 6}, "adsorption_energy_eV": {"reaction": "MoOBr2(g) → MoOBr2*", "unpaired_electrons_in_the_gas": 2, "rev-vdW-DF2": -6.67, "r²SCAN+rVV10": -6.98, "optB88-vdW": -6.55, "RPBE": -5.03, "range": "1.95 eV, 31% of their mean size (0.43 eV without RPBE)", "signs": "agree"}, "formation_energy_eV": {"reaction": "Mo(solid) + 2 HBr(g) + H2O(g) → MoOBr2* + 2 H2(g)", "rev-vdW-DF2": -5.74, "r²SCAN+rVV10": -6.19, "optB88-vdW": -5.93, "RPBE": -4.62, "range": "1.57 eV, 28% of their mean size (0.45 eV without RPBE)", "signs": "agree"}, "desorption": {"about": "Whole, by detailed balance with an ideal gas, assuming that every collision sticks with no barrier, on 15 sites a nm². It may react sooner. The adsorbate's atoms vibrate harmonically on a rigid slab, with imaginary modes and those under 50 cm⁻¹ raised to that, which understates the entropy of what is loosely bound.", "°C": [200, 300, 400], "rev-vdW-DF2_zero_point_change_on_adsorbing_eV": 0.03, "free_energy_of_adsorption_at_10_Pa_eV": {"rev-vdW-DF2": [-5.14, -4.84, -4.54], "r²SCAN+rVV10": [-5.46, -5.15, -4.85], "optB88-vdW": [-5.03, -4.72, -4.42], "RPBE": [-3.51, -3.2, -2.9]}, "log10_rate_constant_per_s": {"rev-vdW-DF2": [-51.1, -38.9, -30.3], "r²SCAN+rVV10": [-54.4, -41.7, -32.7], "optB88-vdW": [-49.9, -37.9, -29.5], "RPBE": [-33.6, -24.5, -18.1], "range": [20.8, 17.2, 14.6], "range_without_RPBE": [4.5, 3.8, 3.2]}}, "in_rev-vdW-DF2": {"bonded": "Mo to 7 Mo; Br to 1 Mo (×2); O to 2 Mo", "bonds_to_the_slab_Å": {"Mo1–Mo(s)": [2.57, 2.7, 2.83, 2.84, 3.03, 3.08, 3.2], "Br2–Mo(s)": [2.54], "Br3–Mo(s)": [2.57], "O4–Mo(s)": [2.03, 2.09]}, "own_bonds_Å": {"Mo1–Br2": 2.73, "Mo1–Br3": 2.61, "Mo1–O4": 1.99}, "bader_charge_e": -1.36, "bader_charges_e": {"Mo1": 0.69, "Br2": -0.49, "Br3": -0.5, "O4": -1.06}, "work_function_eV": {"clean": 4.27, "with_it": 4.61}, "d_band_centre_of_the_bonded_atoms_when_clean_eV": -0.17, "largest_move_of_a_slab_atom_Å": 0.19, "wavenumbers_cm-1": "33 50 75 95 130 141 161 186 217 326 445 507", "poses_and_their_eV_above_it_on_the_structures_mesh": [["Mo to 7 Mo; Br to 1 Mo (×2); O to 2 Mo", 0.0], ["Mo to 7 Mo; Br to 1 Mo; Br to 2 Mo; O to 2 Mo", 0.06], ["Mo to 7 Mo; Br to 1 Mo (×2); O to 1 Mo", 0.11], ["Mo to 7 Mo; Br to 2 Mo; Br to 1 Mo; O to 1 Mo", 0.13], ["Mo to 7 Mo; Br to 2 Mo (×2); O to 2 Mo", 0.15]], "structure_Å": "Mo1 0.00 0.00 1.06; Br2 -1.47 -1.65 2.66; Br3 2.02 -0.49 2.63; O4 -1.60 1.17 1.21; Mo(s) 0.10 0.05 -1.51; Mo(s) -2.47 0.56 -0.59; Mo(s) 0.93 -2.35 -0.70; Mo(s) 1.79 2.01 -0.68; Mo(s) -0.70 2.56 0.05; Mo(s) 2.65 -0.41 0.14; Mo(s) -1.58 -1.99 0.14"}, "run_times": ["a search for a fragment's poses with the learned potential PET-MAD (88 atoms): 603 s on 16 vCPUs (Intel Xeon).", "relaxations with a learned potential, and not DFT (88 atoms): 18 s on one shared H100.", "rev-vdW-DF2 relaxation of a slab, 6 runs (84 to 88 atoms): 71 to 332 s each on 16 vCPUs (AMD EPYC, Intel Xeon).", "rev-vdW-DF2 single point on a slab, with a search for lower electronic states, 4 runs (84 to 88 atoms): 55 to 929 s each on 16 vCPUs (AMD EPYC, Intel Xeon).", "r²SCAN+rVV10 single point on a slab, with a search for lower electronic states, 2 runs (84 to 88 atoms): 183 to 1,157 s each on 16 vCPUs (AMD EPYC, Intel Xeon).", "optB88-vdW single point on a slab, with a search for lower electronic states, 2 runs (84 to 88 atoms): 72 to 81 s each on 16 vCPUs (AMD EPYC, Intel Xeon).", "RPBE single point on a slab, with a search for lower electronic states, 2 runs (84 to 88 atoms): 102 to 168 s each on 16 vCPUs (Intel Xeon).", "rev-vdW-DF2 force constants of an adsorbate by finite differences in the DFT code (88 atoms): 420 s on 16 vCPUs (AMD EPYC)."]}